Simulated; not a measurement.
{"material": "amorphous Ca₅₄Ti₂₁Zr₁₈Ni₇", "nominal_atomic_percent": {"Ca": 54.0, "Ni": 7.0, "Ti": 21.0, "Zr": 18.0}, "how_its_cells_were_made": "The learned potential PET-MAD-S 1.6 cooled 6 melts of about 100 atoms (starting temperature 1800 to 2200 K) at 20 to 24 K/ps, with its pressure corrected to DFT's, to 45% of their starting temperature, and then to 300 K in a few ps. VASP, in r²SCAN at one k-point, without spin, then relaxed each glass's atoms and volume at 0 K. So fast a quench leaves more disorder than a real glass has, and the composition may really crystallise or unmix.", "caution": "Some of these results are doubtful; see the notes after them.", "cell": "Number 3 of 6. One cell's values scatter about the glass's.", "atoms_in_the_cell": {"Ca": 54, "Ni": 7, "Ti": 21, "Zr": 18}, "structure": {"method": "A learned potential's quench, relaxed in r²SCAN by VASP.", "cubic_cell_side_angstrom": 14.637, "positions_angstrom": {"Ca": [[14.63, 10.94, 5.25], [3.41, 13.04, 4.64], [9.51, 14.52, 12.48], [11.71, 12.69, 3.63], [11.46, 4.71, 6.88], [5.31, 12.75, 7.96], [12.15, 8.47, 12.46], [14.37, 6.31, 1.93], [2.8, 12.79, 13.76], [8.47, 3.25, 11.78], [8.36, 6.75, 12.42], [3.06, 9.71, 7.14], [1.97, 14.09, 7.68], [0.0, 0.71, 4.6], [12.34, 0.67, 1.12], [7.62, 13.1, 4.84], [1.95, 7.78, 4.26], [11.05, 10.33, 6.67], [10.49, 3.69, 0.16], [6.77, 8.98, 0.61], [10.02, 1.81, 8.86], [12.42, 5.02, 10.75], [9.83, 10.91, 14.27], [4.92, 7.72, 9.43], [4.37, 7.81, 12.97], [13.12, 12.57, 13.66], [10.32, 1.31, 5.06], [11.8, 7.48, 4.43], [5.37, 9.65, 4.1], [6.45, 12.85, 12.83], [0.78, 9.92, 12.92], [0.39, 4.49, 5.47], [10.4, 7.2, 1.05], [8.9, 12.9, 8.36], [13.25, 9.83, 1.62], [14.08, 7.46, 7.43], [10.41, 7.93, 9.12], [13.88, 2.15, 8.4], [14.56, 10.75, 9.21], [7.71, 10.0, 10.84], [11.33, 11.69, 10.64], [0.64, 6.09, 13.23], [0.7, 12.93, 1.97], [2.79, 9.51, 1.32], [5.4, 12.7, 1.67], [3.65, 11.02, 10.68], [1.62, 7.55, 10.2], [8.74, 14.13, 1.44], [9.19, 10.11, 3.4], [12.68, 3.46, 3.08], [12.63, 1.67, 12.16], [0.57, 14.02, 10.99], [7.24, 9.29, 7.18], [12.59, 13.57, 7.48]], "Ni": [[4.27, 0.77, 6.18], [7.63, 7.11, 9.54], [2.68, 1.56, 12.26], [7.71, 2.34, 4.82], [6.13, 0.84, 1.54], [6.69, 1.14, 12.61], [0.41, 1.68, 1.8]], "Ti": [[5.06, 2.49, 11.36], [7.52, 4.94, 1.35], [14.39, 3.33, 0.14], [4.54, 1.48, 8.62], [2.58, 3.32, 14.35], [2.45, 2.92, 7.32], [6.44, 5.68, 7.76], [3.98, 4.4, 9.05], [7.01, 3.08, 8.68], [8.19, 2.5, 2.52], [8.17, 3.99, 6.45], [2.3, 2.2, 9.89], [5.65, 6.62, 5.41], [0.85, 3.12, 12.09], [5.33, 6.45, 2.49], [1.67, 3.61, 2.38], [6.15, 4.99, 10.51], [6.8, 4.58, 3.98], [2.92, 2.18, 4.59], [8.74, 5.17, 8.94], [7.29, 2.31, 0.06]], "Zr": [[1.01, 0.88, 14.09], [6.88, 0.97, 6.9], [4.58, 1.1, 14.06], [8.74, 6.67, 6.06], [3.14, 5.81, 0.99], [5.13, 3.5, 6.25], [2.94, 0.94, 1.97], [3.49, 4.99, 4.08], [3.09, 5.84, 6.97], [5.59, 1.17, 3.94], [1.1, 4.6, 9.2], [7.78, 7.16, 3.3], [6.84, 0.46, 10.11], [9.58, 4.78, 3.66], [3.34, 4.74, 11.78], [4.94, 3.4, 1.83], [4.03, 14.5, 11.02], [5.47, 4.41, 13.73]]}}, "density": {"method": "The volume that VASP's r²SCAN gave after the learned potential's quench.", "known_error": "Against 31 measured amorphous metals it was 3% high on average, and its root-mean-square error in a change was 9%.", "g_per_cm3": 2.77}, "resistivity": {"method": "Calculated by the Kubo–Greenwood formula, in r²SCAN without spin, by our plane-wave PAW DFT code, at 500 eV on a shifted 3×3×3 mesh. The formula's delta function is broadened to a half-width of 0.1 eV at 1/e of its height. The conductivity is averaged over the axes. The structure is VASP's relaxed one, with no thermal motion, so the temperature enters only by the Fermi function. Spin–orbit coupling, localisation beyond the cell, and a real sample's impurities, voids and surfaces are left out.", "known_error": "It narrowly missed our bar on 93 measured amorphous metals with under 40% of Mn, Fe and Co. It was about 10% low on average, and the root-mean-square error of the logarithm was 26% (32% among films), against 53% for one constant. By a split made afterwards, the 71 that are based on transition metals give 21% against 28%, with 83% of clearly different pairs in the right order, where our bar is 85%. All ten that measure over 300 µΩ cm came out at 0.4 to 0.7 of that. Only one of the 93 held nitrogen, and none was a boride or phosphide of an early transition metal.", "at_300_k_microohm_cm": 159.0, "at_other_broadenings_microohm_cm": {"0.05 eV": 154.0, "0.2 eV": 163.0, "0.4 eV": 178.0}, "notes_on_the_results": {"cautions": ["Among the checked alloys that were calculated at 100 to 200 µΩ cm, one constant did as well as this method (22%), so a small difference from another such alloy may not be real."]}}, "density_of_states": {"method": "Our sums over the same levels, in r²SCAN without spin, by our plane-wave PAW DFT code, each broadened by exp(−x²/s²) with s = 0.15 eV, and counting both spins.", "known_error": "It wasn't checked against measurements. A measured Sommerfeld coefficient is larger than the bare one, by the electrons' coupling to vibrations and spins.", "at_the_fermi_level_per_ev_and_atom": 1.2}, "notes_on_the_results": {"caution": ["Some or all of this alloy's cells have partly unmixed, into domains about as wide as a cell. So the values can depend on the cell's size, and needn't be a uniform glass's."]}, "run_times": ["r²SCAN ground state and Kubo–Greenwood sums in our DFT code (100 atoms): 889 s on 16 vCPUs (AMD EPYC)."]}